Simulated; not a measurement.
{"formula": "CoVAsO6", "space_group": "P-31c", "property": "magnetic ground state among collinear orders", "method": {"name": "r²SCAN+U (U = 2.3 eV on Co and 1 eV on V)", "program": "dft", "known_error": "On oxides and halides with a U in our tests, it told rightly whether a magnet has a net moment or is an antiferromagnet in 158 of 184, missed measured ordered moments by 0.3 μB on average, and gave an order to 10 of 11 that really have none. Its competing phases and elements may have used any of our builds. Put on one zero, their energies agreed within 0.13 meV per atom in nine of ten, but about one magnetic run in fifty ended in another state."}, "notes": ["The moments are spins alone, and a site's is that within a sphere whose radius is about 0.4 of its atom's shortest bond.", "In our tests on oxides, the gap in r²SCAN with a U missed measured ones by 0.5 eV on average, and was about as often too wide as too narrow."], "caution": "Some of these results are doubtful; see the notes after them.", "structure": {"cell": {"a": 4.847, "c": 8.873}, "sites": [["Co", "2b", 0, 0, 0], ["V", "2c", "1/3", "2/3", 0.25], ["As", "2d", "2/3", "1/3", 0.25], ["O", "12i", 0.0071, 0.3657, 0.6365]], "relaxed_in": "r²SCAN+U (U = 2.3 eV on Co and 1 eV on V)", "starting_structure": "a calculated one from the Alexandria database"}, "values": {"magnetic_order": "antiferromagnetic", "kind_of_order_is_decided_in_this_method": true, "net_moment_μB_per_formula_unit": 0.0, "site_moments_μB": {"Co": [2.65, -2.65]}, "list_of_orders": [{"order": "the ground state's order (spins opposed in all of the Co–Co pairs at 4.44 Å and none at 4.85 Å)", "energy_meV_per_magnetic_atom": -5.9}, {"order": "spins opposed in none of the Co–Co pairs at 4.44 Å and 2/3 at 4.85 Å", "energy_meV_per_magnetic_atom": -4.0}, {"order": "spins opposed in half of the Co–Co pairs at 4.44 Å and 2/3 at 4.85 Å", "energy_meV_per_magnetic_atom": -3.3}, {"order": "spins opposed in half of the Co–Co pairs at 4.44 Å and none at 4.85 Å", "energy_meV_per_magnetic_atom": -3.0}, {"order": "parallel spins", "energy_meV_per_magnetic_atom": 0}]}, "ground_state": {"method": "r²SCAN+U", "program": "dft", "energy_above_hull_meV_per_atom": 72}, "notes_on_the_results": {"notes": ["By their coarse meshes of k-points, the list's energies can be several meV off.", "Spins are opposed in all of the Co–Co pairs at 4.44 Å and in none at 4.85 Å. The spins form alternating (001) layers, 4.4 Å apart.", "This is the lowest state found from eight collinear starts. The list's distances and energies, per Co, are from rougher runs with fewer k-points, on the structure relaxed from parallel spins. With the full k-points, and relaxed only where that promised a gain, this state lies 5.9 meV per Co below parallel spins. Relaxing this order promised next to no gain, so its structure is the one to which the parallel start relaxed. The list leaves out further states, from −2.6 up.", "The electrons with a U may settle in several states, and this is the lowest that a search found in this cell."]}}